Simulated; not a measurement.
{"material": "5 layers of BN, stacked as Ab Bc Ca Ab Bc", "series": ["5 layers of BN: the stacking changes", "BN in rhombohedral (ABC) stacking: the number of layers changes"], "method": "Plane-wave PAW DFT in VASP, with static nuclei and a dipole correction, for a free-standing stack. It's relaxed in r²SCAN+rVV10 at 550 eV and 15×15 k-points, and again in each of rev-vdW-DF2, optB86b-vdW and LDA, on that method's own lattice. The lattice is the lone layer's. HSE06-D3(BJ) gives single points on the r²SCAN+rVV10 structures, at 450 eV and 12×12 k-points. Levels are generalised Kohn–Sham ones, on the mesh and the lines of symmetry, or for HSE06 on its mesh and at the main method's edges and valleys. Spin–orbit coupling is left out unless it's named, and starts with spin were tried in r²SCAN+rVV10. Each layer's type of structure is assumed, and it may never have been made in that form. The stacking is chosen, and keeps its threefold symmetry. It needn't be the lowest. The FFT grids are set by hand, so that compared runs share them, and VASP warns wherever one is under its accurate size.", "definitions": "A stacking's letters are its planes' sites from the bottom, with capitals for the anions and a space between layers. Two layers are parallel if the sites run the same way from the first plane of each to its second. The binding energy is against the layers alone on the same lattice, per area of one interface, and a spacing is between the facing planes of atoms. The potential's step is the electrostatic potential in the vacuum above less that below, and so is positive where the dipole points up. An electron's vacuum level is that much higher below than above. The polarisation is the dipole per area, which is ε₀ times the step. The moved electrons are those that cross the middle of a gap as the layers are put together.", "known_errors": ["Against measurements, r²SCAN+rVV10's mean absolute error, as a share of their mean, is 16% for the steps of BN's and four dichalcogenides' parallel stacks of 2 to 6 layers (chiefly Wang et al., arXiv:2108.07659, and Cao et al., arXiv:2407.20303; 14 values, mostly too low; 18% in changes between like cases, with 13 of 16 the right way; mark met); 0.3% for hexagonal layers' lattice constants, against their bulk crystals' (11 values, mostly too high; 2.2% in changes between like cases, with 53 of 53 the right way; mark met); 1.6% for the distances between layers' middles, against their bulk crystals' (13 values, mostly too high; 3.4% in changes between like cases, with 67 of 67 the right way; mark met). The marks are our own, and were set beforehand.", "r²SCAN+rVV10's steps are 10% off measured ones in bilayers and 20% in thicker stacks, for BN and dichalcogenides. It puts MoS₂'s above those of WS₂, MoSe₂ and WSe₂, where the one study of all four puts it lowest.", "The LDA has no long-range dispersion. Its binding energies in an early sample of bilayers differ from r²SCAN+rVV10's by 34% (144 cases, mostly below, and 50% at worst).", "Band edges and gaps weren't checked against measurements. These methods' gaps, HSE06's included, are usually under a free layer's quasiparticle gap."], "layers": [{"layer": "BN", "structure": "a flat honeycomb", "r²SCAN+rVV10": {"own_lattice_constant_A": 2.498, "strain_percent": 0.0, "size_of_its_own_step_V": 0.0}}], "each_layer_against_the_one_below": ["parallel", "parallel", "parallel", "parallel"], "lattice_constant_A": {"r²SCAN+rVV10": 2.498, "rev-vdW-DF2": 2.509, "optB86b-vdW": 2.51, "LDA": 2.489}, "binding_energy_meV_per_A2": {"r²SCAN+rVV10": 21.51, "LDA": 10.27}, "spacings_from_the_bottom_A": {"r²SCAN+rVV10": [3.277, 3.264, 3.264, 3.277], "rev-vdW-DF2": [3.272, 3.261, 3.261, 3.272], "optB86b-vdW": [3.258, 3.25, 3.25, 3.258], "LDA": [3.228, 3.233, 3.233, 3.228]}, "potential's_step_mV": {"r²SCAN+rVV10": 488.2, "rev-vdW-DF2": 558.0, "optB86b-vdW": 576.9, "LDA": 594.2, "HSE06-D3(BJ)": 463.4}, "methods_agree_on_its_sign": "yes", "polarisation_pC_per_m": {"r²SCAN+rVV10": 4.323, "rev-vdW-DF2": 4.941, "optB86b-vdW": 5.108, "LDA": 5.261, "HSE06-D3(BJ)": 4.103}, "rise_of_the_mean_potential_at_the_atoms_from_each_layer_to_the_next_mV": {"r²SCAN+rVV10": [143.3, 126.1, 122.5, 93.9], "rev-vdW-DF2": [163.0, 143.1, 140.1, 108.0], "rev-vdW-DF2 with spin–orbit coupling": [163.0, 143.0, 140.2, 108.0], "optB86b-vdW": [163.1, 147.1, 145.0, 117.9], "LDA": [163.4, 147.8, 147.8, 131.3], "HSE06": [133.6, 119.0, 116.6, 92.0]}, "electrons_moved_up_across_each_gap_1e12_per_cm2": {"r²SCAN+rVV10": [-3.27, -3.21, -3.2, -2.94]}, "gap_eV": {"r²SCAN+rVV10": 4.538, "rev-vdW-DF2": 3.876, "rev-vdW-DF2 with spin–orbit coupling": 3.876, "optB86b-vdW": 3.878, "LDA": 3.736, "HSE06": 5.29}, "valence_and_conduction_edges_against_the_vacuum_above_eV": {"r²SCAN+rVV10": [-5.605, -1.068], "rev-vdW-DF2": [-5.48, -1.604], "rev-vdW-DF2 with spin–orbit coupling": [-5.48, -1.604], "optB86b-vdW": [-5.431, -1.553], "LDA": [-5.542, -1.807], "HSE06": [-6.16, -0.871]}, "their_places": {"r²SCAN+rVV10": ["K, with 100%, 0%, 0%, 0% and 0% on the layers from the bottom", "M, with 2%, 8%, 24%, 39% and 27% on the layers from the bottom"], "rev-vdW-DF2 with spin–orbit coupling": ["K, with 100%, 0%, 0%, 0% and 0% on the layers from the bottom", "M, with 1%, 6%, 21%, 39% and 33% on the layers from the bottom"], "HSE06": ["K, with 100%, 0%, 0%, 0% and 0% on the layers from the bottom", "M, with 2%, 8%, 24%, 38% and 28% on the layers from the bottom"]}, "r²SCAN+rVV10_structure": {"cell_A": [[2.1632, -1.2489, 0.0], [2.1632, 1.2489, 0.0], [0.0, 0.0, 27.0]], "fractional_positions": {"N": "0.0000 0.0000 0.2577; 0.3333 0.3333 0.3791; 0.6667 0.6667 0.5000; 0.0000 0.0000 0.6209; 0.3333 0.3333 0.7423", "B": "0.3333 0.3333 0.2578; 0.6667 0.6667 0.3791; 0.0000 0.0000 0.5000; 0.3333 0.3333 0.6209; 0.6667 0.6667 0.7422"}}, "run_times": ["r²SCAN+rVV10 relaxation in VASP, 3 runs (2 atoms): 38 to 86 s each on 8 vCPUs (AMD EPYC).", "r²SCAN+rVV10 relaxation in VASP (10 atoms): 792 s on 16 vCPUs (AMD EPYC).", "r²SCAN+rVV10 single point and bands in VASP (10 atoms): 239 s on 32 vCPUs (AMD EPYC).", "rev-vdW-DF2 relaxation in VASP, 3 runs (2 to 10 atoms): 40 to 490 s each on 8 vCPUs (AMD EPYC, Intel Xeon).", "rev-vdW-DF2 single point and bands in VASP (10 atoms): 139 s on 16 vCPUs (AMD EPYC).", "rev-vdW-DF2 single point and bands with spin–orbit coupling in VASP (10 atoms): 331 s on 32 vCPUs (AMD EPYC).", "optB86b-vdW relaxation in VASP, 3 runs (2 to 10 atoms): 53 to 457 s each on 8 vCPUs (AMD EPYC).", "optB86b-vdW single point and bands in VASP (10 atoms): 133 s on 16 vCPUs (Intel Xeon).", "LDA relaxation in VASP, 3 runs (2 to 10 atoms): 17 to 272 s each on 8 vCPUs (AMD EPYC, Intel Xeon).", "LDA single point and bands in VASP (10 atoms): 67 s on 16 vCPUs (Intel Xeon).", "r²SCAN+rVV10 single points with spin in VASP (10 atoms): 423 s on 16 vCPUs (AMD EPYC).", "r²SCAN+rVV10 single points of the layers, together and alone, in VASP (10 atoms): 243 s on 16 vCPUs (AMD EPYC).", "HSE06-D3(BJ) single point in VASP (10 atoms): 987 s on 32 vCPUs (AMD EPYC)."]}